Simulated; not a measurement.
{"formula": "CuIn2PS2", "space_group": "I-4m2", "property": "point defect", "of": {"defect": "Cu on In's site"}, "method": {"name": "HSE06 supercell at one k-point, with the atoms held where r²SCAN left them after a search in PBEsol, and corrected for its size", "program": "VASP 6.6.1, with our DFT code for the band gap and the permittivities, our DFT code for the step to the valence-band top, and pydefect 0.10.1 for the correction", "known_error": "This sort of defect wasn't checked systematically, but donors' levels deeper than 0.1 eV were 0.3 eV from measured ones on average, and anion vacancies' 0.5 eV. Any check of this hybrid's levels against measurement, here or in the notes, used r²SCAN's step from the supercell's highest filled level to the valence-band top. None was repeated with the hybrid's own step, which is used here. That step is calculated in our DFT code, and is taken to be the same in VASP."}, "notes": ["Charges from 0 to −4 were calculated, in a supercell of 54 atoms whose images lie 12.0 Å apart. There, at one mean-value k-point, away from Γ, VASP relaxed 15 defect structures with PBEsol, and then, with r²SCAN, the best at each charge that the defect held. A relaxation stops, often at its first step in the second functional, once it is predicted to gain under 4 meV more in the first or 8 meV in the second, and that gain is counted. One that runs out of steps may have up to 50 meV left. The size correction (after Kumagai and Oba) uses a static permittivity of 11.1 to 11.8 by axis, from our DFT code's perturbation theory with r²SCAN. That functional gives this crystal a direct gap of only 0.22 eV, so the permittivity is a rough one, from a coarse k-mesh that avoids the points of high symmetry.", "Each charge's spin was chosen at a k-point that splits degenerate levels, and in PBEsol unless another came close there, so a higher one may be the true one. Only the nearest neighbours are listed, so longer bonds may be left out.", "The remaining notes are on the crystal's structure and ground state.", "r²SCAN puts Cu's and Ag's filled d levels too high, so such a compound's gap is typically 0.6 to 1.1 eV too narrow, and can close."], "caution": "Some of these results are doubtful; see the notes after them.", "values": {"host_band_gap_eV": 0.98, "stable_charges": [0, -1, -2], "further_charges_may_be_stable": true, "transition_levels": [{"charges": "0/-1", "above_valence_band_eV": null, "below_conduction_band_eV": null}, {"charges": "-1/-2", "above_valence_band_eV": null, "below_conduction_band_eV": null}]}, "structure": {"cell": {"a": 4.039, "c": 16.707}, "sites": [["Cu", "2a", 0, 0, 0], ["In", "4e", 0, 0, 0.3409], ["P", "2c", 0, 0.5, 0.25], ["S", "4f", 0, 0.5, 0.5699]], "relaxed_in": "r²SCAN", "starting_structure": "a calculated one, made by putting other elements into a structure from the Materials Project or the Crystallography Open Database and relaxing it with the learned potential PET-OMat"}, "ground_state": {"method": "r²SCAN", "program": "our DFT code", "energy_above_hull_meV_per_atom": 16, "magnetic_order": "none"}, "notes_on_the_results": {"notes": ["VASP then ran HSE06 on three of the defect's structures and on the perfect cell, with the atoms held. Those are the states that were stable in r²SCAN or might become so, with any other spin that lay lowest in PBEsol but that neither of the two could hold, and the hybrid hasn't tested any other charge. The valence-band top is the perfect cell's highest level, moved by HSE06's own step from its k-point to the true top, and the gap of 1.0 eV is HSE06's by our DFT code. The step from the perfect cell's highest filled level to the valence-band top is 0.20 eV, by two HSE06 runs in our DFT code on r²SCAN's structures: the perfect supercell at its one k-point, and the crystal's own cell on a k-mesh. Having only one k-point shifts that level, usually downwards through the exact exchange, and counting the step from it cancels that error.", "A carrier is widely spread in the hybrid. In so small a cell its exchange with itself and the size correction then make its level too deep, so that isn't settled. In our tests such acceptors came out 0.15 to 0.35 eV deeper than measured.", "As the Fermi level rises through the gap, the defect's charge goes from 0 to −1, then −2. (0/−1) isn't settled, and came out 0.03 eV above the valence-band top and 0.95 eV below the conduction-band bottom. (−1/−2) isn't settled, and came out 0.51 eV above the valence-band top and 0.47 eV below the conduction-band bottom. No positive state was found to be stable in the gap.", "Counting from the valence-band top, the study from r²SCAN's energies, in the same gap, has (0/−1) not settled; (−1/−2) at 0.34 eV.", "At a charge of −2, it has 2 P at 2.27 Å and 2 S at 2.34 Å, where In had 2 S at 2.51 Å and 2 P at 2.53 Å. At a charge of −1, with one unpaired electron and 43% of the atoms' spin on four Cu and one S, it has 2 P at 2.27 Å and 2 S at 2.35 Å, where In had 2 S at 2.51 Å and 2 P at 2.53 Å. At a charge of 0, it has 2 P at 2.25 Å and 2 S at 2.31 Å, where In had 2 S at 2.51 Å and 2 P at 2.53 Å.", "At a charge of 0 and −1 a carrier has a wide orbital, which in so small a cell gains up to 0.11 eV too much by exchange with itself, so it may be bound that much less.", "Where Cu has a partly filled d or f shell, its levels are less sure, since its structures and spins come from semilocal functionals, and a hybrid too can misplace such a shell. No run was made at a positive charge, since the search stops where PBEsol shows no level of the defect's own for more holes, so such a state isn't ruled out."]}, "run_times": {"this_property": ["Our DFT code, r²SCAN single point (6 atoms, 64 k-points): 7 s on 4 vCPUs (AMD EPYC).", "Our DFT code, HSE06 single point with band energies, 2 runs (6 atoms, 147 k-points): 39 s (bands at 1 k-point) and 53 s (bands at 3 k-points) on 16 vCPUs (AMD EPYC).", "Our DFT code, HSE06 single point (6 atoms, 147 k-points): 48 s on 16 vCPUs (Intel Xeon).", "Our DFT code, r²SCAN single point with band energies (6 atoms, 147 k-points, bands at 4 k-points): 7 s on 4 vCPUs (AMD EPYC).", "Our DFT code, r²SCAN DFPT permittivity and Born charges with their ground state (6 atoms, 64 k-points): 2.6 min on 4 vCPUs (AMD EPYC).", "Our DFT code, r²SCAN DFPT Γ-point phonons with their ground state (6 atoms, 64 k-points): 11 min on 4 vCPUs (AMD EPYC).", "pydefect, finite-size charge corrections, 16 runs: 2 to 4 s each on 4 vCPUs, summing to 36 s.", "Our DFT code, HSE06 single point of the perfect supercell for the step to the valence-band top (54 atoms, 1 k-point): 49 s on 16 vCPUs (Intel Xeon).", "Our DFT code, HSE06 single point with band edges for the step to the valence-band top (6 atoms, 147 k-points): 52 s on 16 vCPUs (Intel Xeon).", "Its runs, timed or not, include those on the perfect crystal, and the semilocal search for the defect's structures."]}}